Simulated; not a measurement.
{"formula": "W2N3", "space_group": "Cm", "property": "relaxed structure and formation energy", "method": {"name": "r²SCAN", "program": "our DFT code", "known_error": "On compounds other than oxides and halides in our tests, it missed measured formation enthalpies by 0.06 eV per atom and volumes by 1.6% on average. Its competing phases and elements may have used one too. Put on one zero, their energies agreed within 0.13 meV per atom in nine of ten, but about one magnetic run in fifty ended in another state."}, "notes": ["A learned potential took the relaxation's first steps, and DFT finished it. No distortion of lower symmetry was looked for, except any that an order of spins or orbitals brings, so the crystal may be unstable against one.", "The values with spin–orbit coupling rest on a further run, with no atom moved. All the others leave it out. In our tests on six compounds, our DFT code and VASP differed by 0.01 eV per atom on average in the coupling's effect on the formation energy.", "The hull is built from a list of measured and predicted phases of these elements, in the same method. Most of those were relaxed by a learned potential and then loosely by DFT, which in a few left the potential's cell as it was.", "In our tests the cohesive energies of 22 transition metals missed by 0.4 eV per atom on average, and a compound carries its elements' errors in proportion.", "The states at the Fermi level are averaged over about 0.1 eV.", "A label such as W1 counts that element's sites, in the structure's order.", "The formation energy is relative to bcc W and N₂ molecules.", "The relaxed crystal is itself among the listed phases, one from the Materials Project."], "caution": "Some of these results are doubtful; see the notes after them.", "structure": {"cell": {"a": 4.991, "b": 8.591, "c": 5.342, "beta": 108.34}, "sites": [["W", "2a", 0, 0, 0], ["W", "2a", 0.1854, 0, 0.5372], ["W", "4b", 0.015, 0.3315, 0.0245], ["N", "2a", 0.5833, 0, 0.7657], ["N", "2a", 0.7736, 0, 0.268], ["N", "4b", 0.0989, 0.1665, 0.763], ["N", "4b", 0.2547, 0.1581, 0.2658]], "relaxed_in": "r²SCAN", "before_relaxation": {"source": "a calculated one from the Materials Project", "space_group": "Cm", "cell": {"a": 5.003, "b": 8.612, "c": 5.353, "beta": 108.35}, "sites": [["W", "2a", 0, 0, 0], ["W", "2a", 0.1856, 0, 0.5371], ["W", "4b", 0.0153, 0.3315, 0.0248], ["N", "2a", 0.5837, 0, 0.7656], ["N", "2a", 0.7738, 0, 0.2686], ["N", "4b", 0.099, 0.1665, 0.7628], ["N", "4b", 0.2552, 0.1582, 0.2663]]}}, "values": {"formation_energy_eV_per_atom": -0.562, "energy_above_hull_meV_per_atom": 0, "cohesive_energy_eV_per_atom": 6.62, "band_gap_eV": 0.0, "states_at_fermi_level_per_eV_per_atom": 0.02, "unenhanced_sommerfeld_coefficient_mJ_per_K2_per_mol_of_atoms": 0.06, "density_g_per_cm3": 12.52, "volume_Å3_per_atom": 10.87, "magnetic_order": "none", "formation_energy_with_spin_orbit_eV_per_atom": -0.536, "band_gap_with_spin_orbit_eV": 0.0, "states_at_fermi_level_with_spin_orbit_per_eV_per_atom": 0.02, "dimensions_of_bonding": 3, "is_polar": true, "nearest_neighbours_Å": {"W–N": 1.98}, "neighbours": {"W1": "6 N (1 at 2.06, 2 at 2.07 and 3 at 2.08 Å) and 8 W at 2.72 to 2.92 Å [WN₆ trigonal prism]", "W2": "6 N at 1.98 to 2.11 Å and 4 W (1 at 2.72, 1 at 2.90 and 2 at 2.98 Å) [WN₆ octahedron, angles 81 to 94°]", "W3": "6 N at 2.08 to 2.12 Å and 7 W at 2.85 to 2.98 Å [WN₆ trigonal prism]", "N1 and N3": "4 W at 1.98 to 2.12 Å", "N2 and N4": "4 W at 2.08 to 2.11 Å"}, "lowest_mixture_of_other_formulas": [{"formula": "W5N6", "space_group": "P6_3/mcm", "share_of_atoms": 0.88, "formation_energy_eV_per_atom": -0.508, "structure_is_from": "OQMD"}, {"formula": "N2", "space_group": "Pa-3", "share_of_atoms": 0.12, "formation_energy_eV_per_atom": -0.016, "structure_is_from": "the Materials Project"}], "energy_above_that_mixture_meV_per_atom": -112}, "notes_on_the_results": {"notes": ["Learned potentials relaxed some other structures of this formula and put them higher, and DFT didn't calculate them. The nearest is in space group P6_3/mmc, and is estimated to lie about 335 meV per atom higher.", "No lower state came from starting with parallel spins.", "It has no gap, as the valence and conduction bands overlap, by at least 0.38 eV.", "With spin–orbit coupling it has no gap, as the valence and conduction bands overlap by at least 0.32 eV. Without it there is none, as they overlap by at least 0.38 eV. The two overlaps come from different k-points, so a change in them needn't all be the coupling's.", "Its bands, in r²SCAN, touch or overlap only slightly, and that functional can close a real gap."]}, "run_times": {"relaxation_and_ground_state": ["The learned potential PET-MAD, first guess at the structure, which DFT may not use (10 atoms): 11 s on 4 vCPUs (Intel Xeon).", "Our DFT code, r²SCAN single point, 2 runs (10 atoms): 14 s (288 k-points, light settings) and 17 s (100 k-points, spin-polarised) on 4 vCPUs (AMD EPYC).", "Our DFT code, r²SCAN single point, 3 runs (10 atoms): from 7 s (288 k-points, spin-polarised, light settings) to 10 s (768 k-points) on 16 vCPUs (AMD EPYC), summing to 25 s.", "Our DFT code, r²SCAN relaxation (10 atoms, 360 k-points, 7 steps): 14 s on 16 vCPUs (AMD EPYC).", "Our DFT code, r²SCAN single point with band energies, 2 runs (10 atoms, 448 k-points): 15 s (bands at 583 k-points) and 33 s (bands at 1,862 k-points) on 16 vCPUs (AMD EPYC).", "Our DFT code, r²SCAN single point with band energies (10 atoms, 448 k-points, bands at 15 k-points): 18 s on 4 vCPUs (AMD EPYC).", "Our DFT code, r²SCAN single point with density of states (10 atoms, 180 k-points, 1,440-point k-mesh for the density of states): 9 s on 16 vCPUs (AMD EPYC).", "Our DFT code, r²SCAN+SOC single point with density of states (10 atoms, 180 k-points, 1,440-point k-mesh for the density of states): 44 s on 16 vCPUs (AMD EPYC).", "Our DFT code, r²SCAN+SOC single point with band energies (10 atoms, 180 k-points, bands at 13 k-points): 11 s on 16 vCPUs (AMD EPYC).", "Together these used 44 vCPU-minutes."]}}